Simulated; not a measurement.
{"conductor": "VSi2 (C40)", "space_group": "P6_222 (180)", "shape": "a free-standing (10-10) film with both faces ending in Si that, as cut, lies 0.64 Å above the next layer, of Si", "atoms_in_the_bare_cut's_repeat": "V5Si12", "nominal_thickness_nm_at_r²SCAN's_lattice": 0.74, "series": ["The (10-10) films of VSi2 (C40) with both faces ending in Si that, as cut, lies 0.64 Å above the next layer, of Si", "Conductors' bare films of about 0.7 nm in thickness"], "about": "The ballistic conductance counts the channels that are open along the current, with the atoms at rest. It's the most that this perfect periodic structure could pass, with ideal contacts, and isn't a resistivity: a real line conducts far less once it's longer than a mean free path, and roughness can scatter its surface's states most.", "method": "Plane-wave PAW DFT in VASP, in r²SCAN, PBEsol and RPBE, at 450 eV, with the datasets Si and V_pv, about 15 Å of vacuum and no dipole correction. The structure is r²SCAN's, and in PBEsol and RPBE it's scaled evenly to that method's own bulk volume, without being relaxed again. The self-consistent run, which gives the work function, has a Gaussian smearing of 0.06 eV, and k-points that span 60 Å or more. In its fixed potential we took the bands and their slopes at 704 k-points in r²SCAN, on a mesh that is 3 times as fine near the Fermi level. Our own script then continued each level linearly across its cell of that mesh, found the chemical potential at 300 K, and averaged the number of open channels over the electrons' energies. The bulk's values are calculated likewise, along the same direction. The nominal thickness is that of a layer that holds the conductor's atoms at the bulk's mean volume for an atom. The excess energy is at 0 K, over as much of the bulk crystal as its atoms make, with the rest as diamond Si. That is a lower bound, as the conductor may form a richer compound before it can stand beside that element. 1 fΩ m² is 10⁻¹⁵ Ω m², and one quantum is 77.5 µS.", "structure_found_by": "It's a flat cut through the crystal. It keeps r²SCAN's bulk lattice along its plane, in the shortest repeat. PBEsol relaxed all its atoms, both as cut and from a shaken start with no symmetry. The shaken one ended no lower, to within 6 meV, so r²SCAN then relaxed the other. Longer repeats and other packings weren't searched, so it needn't be the lowest form, and a real film might reconstruct or break up. r²SCAN's relaxation has 0.1 eV of smearing, and k-points that span 40 Å or more. With those it also tried a start with parallel moments and one with mixed signs. No moment of 0.1 μB stayed that lowers the cell by 3 meV, so the final runs start with no spin.", "tests": "Our sums gave free electrons' exact conductance within 1% in one, two and three dimensions, but they can miscount at a node or a small gap, usually upwards, unless the mesh there is very fine. Several metals' bulk conductances are within about 1% of those that a second code, our DFT code, gave by another method, and CoSi's and CuAl2's within 3%. A finer mesh moved most tested bulks' by at most about 1%. In seven films, of Cu, Ru, Mo, NiAl, MoP, CoSi and NbAs, a cutoff of 600 eV, 5 Å more vacuum, denser k-points or a finer mesh for the bands moved r²SCAN's conductance by at most 1.1%, its excess energy by 0.4% and its work function by 0.03 eV (0.7%). ", "lab_check": "The conductance hasn't been checked against measurements. The work functions missed our check, on 24 clean faces of ten elements, in films of 1.5 nm or more, against Derry, Kern and Worth's recommended values (as arXiv:1902.07811 quotes them). On average r²SCAN's were 0.28 eV (5.9%) off, PBEsol's 0.20 eV (4.2%) and RPBE's 0.41 eV (8.7%), mostly too low, where our mark was 5%. Their changes between faces were 38 to 43% off, against a mark of 35%, though about 89% had the right sign.", "results": {"r²SCAN": {"ballistic_conductance_along": {"[1-210]": {"in_quanta_of_2e2_over_h_per_nm_of_width": 2.54, "per_area_of_the_cross_section_per_fOhm_m2": 0.265, "the_bulk's_per_fOhm_m2": 0.408, "over_the_bulk's": 0.649, "quanta_with_the_chemical_potential_shifted_by_eV": {"-0.2": 3.71, "-0.1": 2.83, "+0.1": 2.73, "+0.2": 3.49}, "conductivity_over_the_bulk's_if_all_states_had_one_lifetime": 0.548}, "[0001]": {"in_quanta_of_2e2_over_h_per_nm_of_width": 3.73, "per_area_of_the_cross_section_per_fOhm_m2": 0.39, "the_bulk's_per_fOhm_m2": 0.403, "over_the_bulk's": 0.967, "quanta_with_the_chemical_potential_shifted_by_eV": {"-0.2": 3.15, "-0.1": 3.23, "+0.1": 4.09, "+0.2": 3.73}, "conductivity_over_the_bulk's_if_all_states_had_one_lifetime": 0.517}}, "density_of_states_at_the_chemical_potential_per_eV_and_atom_of_the_conductor": 0.509, "the_bulk's_density_of_states": 0.635, "work_function_eV": 4.4, "excess_energy_eV_per_atom": 0.437, "excess_energy_per_nominal_surface_J_m2": 2.08}, "PBEsol": {"lengths_scaled_by": 0.9987, "ballistic_conductance_along": {"[1-210]": {"in_quanta_of_2e2_over_h_per_nm_of_width": 2.62, "per_area_of_the_cross_section_per_fOhm_m2": 0.275, "the_bulk's_per_fOhm_m2": 0.43, "over_the_bulk's": 0.638, "quanta_with_the_chemical_potential_shifted_by_eV": {"-0.2": 3.73, "-0.1": 2.89, "+0.1": 3.01, "+0.2": 3.65}, "conductivity_over_the_bulk's_if_all_states_had_one_lifetime": 0.542}, "[0001]": {"in_quanta_of_2e2_over_h_per_nm_of_width": 3.81, "per_area_of_the_cross_section_per_fOhm_m2": 0.398, "the_bulk's_per_fOhm_m2": 0.437, "over_the_bulk's": 0.911, "quanta_with_the_chemical_potential_shifted_by_eV": {"-0.2": 3.39, "-0.1": 3.13, "+0.1": 4.17, "+0.2": 3.77}, "conductivity_over_the_bulk's_if_all_states_had_one_lifetime": 0.531}}, "density_of_states_at_the_chemical_potential_per_eV_and_atom_of_the_conductor": 0.543, "the_bulk's_density_of_states": 0.719, "work_function_eV": 4.37, "excess_energy_eV_per_atom": 0.444, "excess_energy_per_nominal_surface_J_m2": 2.11}, "RPBE": {"lengths_scaled_by": 1.0118, "ballistic_conductance_along": {"[1-210]": {"in_quanta_of_2e2_over_h_per_nm_of_width": 2.47, "per_area_of_the_cross_section_per_fOhm_m2": 0.255, "the_bulk's_per_fOhm_m2": 0.417, "over_the_bulk's": 0.612, "quanta_with_the_chemical_potential_shifted_by_eV": {"-0.2": 3.61, "-0.1": 3.28, "+0.1": 2.65, "+0.2": 3.44}, "conductivity_over_the_bulk's_if_all_states_had_one_lifetime": 0.503}, "[0001]": {"in_quanta_of_2e2_over_h_per_nm_of_width": 4.14, "per_area_of_the_cross_section_per_fOhm_m2": 0.428, "the_bulk's_per_fOhm_m2": 0.414, "over_the_bulk's": 1.03, "quanta_with_the_chemical_potential_shifted_by_eV": {"-0.2": 3.47, "-0.1": 3.47, "+0.1": 4.01, "+0.2": 3.6}, "conductivity_over_the_bulk's_if_all_states_had_one_lifetime": 0.651}}, "density_of_states_at_the_chemical_potential_per_eV_and_atom_of_the_conductor": 0.58, "the_bulk's_density_of_states": 0.732, "work_function_eV": 4.31, "excess_energy_eV_per_atom": 0.384, "excess_energy_per_nominal_surface_J_m2": 1.78}}, "agreement_on_the_conductance_per_area": {"[1-210]": {"range_across_methods_as_percent_of_their_mean": 7, "it_is": "below the bulk's in every method"}, "[0001]": {"range_across_methods_as_percent_of_their_mean": 9, "it_is": "within 3% of the bulk's in at least one method"}}, "inside_the_film": {"about": "In r²SCAN. The shares of the conductance along [1-210] weigh each state by its projections on the atoms' spheres, which favour d orbitals.", "layers": 11, "spacings_of_the_top_layers_in_the_bulk_and_here_A": [[0.638, 0.532], [0.687, 0.627], [0.687, 0.64]], "percent_of_the_conductance_by_layer_from_the_top": [["Si2", 7.6], ["Si", 1.6], ["V2", 29.0], ["Si", 1.4], ["Si2", 1.2], ["V", 18.3], ["Si2", 1.2], ["Si", 1.4], ["V2", 29.0], ["Si", 1.6], ["Si2", 7.6]]}, "structure_in_r²SCAN": {"repeat_A": [[4.5326, 0.0, 0.0], [0.0, 6.3219, 0.0]], "currents'_directions": {"[1-210]": [1.0, 0.0, 0.0], "[0001]": [0.0, 1.0, 0.0]}, "atoms_A": [["Si", 3.528, 3.025, 7.682], ["Si", 1.004, 5.405, 7.682], ["Si", 2.266, 7.376, 8.214], ["V", 1.168, 3.18, 8.841], ["V", 3.365, 5.249, 8.841], ["Si", 4.533, 7.376, 9.481], ["Si", 1.105, 5.276, 10.18], ["Si", 3.428, 3.153, 10.18], ["V", 2.266, 7.376, 10.8], ["Si", 1.105, 3.153, 11.42], ["Si", 3.428, 5.276, 11.42], ["Si", 4.533, 7.376, 12.119], ["V", 3.365, 3.18, 12.759], ["V", 1.168, 5.249, 12.759], ["Si", 2.266, 7.376, 13.386], ["Si", 3.528, 5.405, 13.918], ["Si", 1.004, 3.025, 13.918]]}, "run_times": ["r²SCAN relaxation of a bulk crystal, in VASP, 4 runs (2 to 9 atoms): 14 to 182 s each on 16 vCPUs (AMD EPYC, Intel Xeon).", "r²SCAN bands of a bulk crystal, in VASP (9 atoms): 498 s on 32 vCPUs (AMD EPYC).", "PBEsol relaxation of a bulk crystal, in VASP, 4 runs (2 to 9 atoms): 5 to 96 s each on 16 vCPUs (AMD EPYC, Intel Xeon).", "PBEsol bands of a bulk crystal, in VASP (9 atoms): 171 s on 32 vCPUs (AMD EPYC).", "RPBE relaxation of a bulk crystal, in VASP, 4 runs (2 to 9 atoms): 10 to 122 s each on 16 vCPUs (AMD EPYC, Intel Xeon).", "RPBE bands of a bulk crystal, in VASP (9 atoms): 220 s on 32 vCPUs (AMD EPYC).", "PBEsol relaxation of a film, in VASP, 2 runs (17 atoms): 484 to 810 s each on 16 vCPUs (AMD EPYC).", "r²SCAN relaxation of a film, in VASP (17 atoms): 762 s on 16 vCPUs (AMD EPYC).", "r²SCAN single point of a film, in VASP, 2 runs (17 atoms): 664 to 991 s each on 16 vCPUs (AMD EPYC).", "r²SCAN bands of a film, in VASP (17 atoms): 8,452 s on 16 vCPUs (AMD EPYC).", "r²SCAN single point of a bulk crystal, in VASP, 2 runs (2 to 9 atoms): 27 to 624 s each on 16 vCPUs (AMD EPYC).", "PBEsol bands of a film, in VASP (17 atoms): 4,453 s on 16 vCPUs (AMD EPYC).", "PBEsol single point of a bulk crystal, in VASP, 2 runs (2 to 9 atoms): 9 to 173 s each on 16 vCPUs (AMD EPYC, Intel Xeon).", "RPBE bands of a film, in VASP (17 atoms): 3,658 s on 16 vCPUs (AMD EPYC).", "RPBE single point of a bulk crystal, in VASP, 2 runs (2 to 9 atoms): 9 to 253 s each on 16 vCPUs (AMD EPYC)."]}